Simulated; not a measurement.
{"formula": "NiPtIrO6", "space_group": "P-31c", "property": "surface energy and work function", "of": {"face": "(0 0 0 1)", "terminations": ["3 O, with PtIr at 1.06 Å beneath it as cut", "Ni, with 3 O at 1.08 Å beneath it as cut"]}, "method": {"name": "r²SCAN on a slab", "program": "dft", "known_error": "In our r²SCAN tests on four faces of Fe and Ni, work functions were 0.25 to 1.0 eV too low, and Fe's mean surface energy matched measurement; other magnets' are untested."}, "notes": ["The slab was started in the crystal's magnetic order, and no other was tried at the face.", "The surface stress is rough: in our test on one face of a metal, it went from 0.8 to 1.9 N/m with the mesh and the thickness.", "The moments are sizes, for each element's outermost atoms, however deep those lie. Each is within a sphere whose radius is about 0.4 of its atom's shortest bond, so a change in that bond at the face changes the value by that alone.", "The cut breaks 13.4 Ni–O (2.06 Å) bonds per nm², for the two new faces together.", "The slab's two sides differ, so its energy and stress are their means, and any pair of numbers is in the order of the terminations.", "The slab's atoms weren't shaken in DFT, so any distortion that orders the orbitals at the face may have been missed. In our tests with a U on six faces whose ions have a choice of orbitals, shaking lowered two surface energies, by 12 and 23%.", "The slab is bare and stoichiometric. A learned potential (PET-OMat) chose its cut and starting positions, from which r²SCAN relaxed it, with its middle held. A reconstruction may have been missed, and no other thickness was tried.", "The values leave out spin–orbit coupling.", "The remaining notes are on the crystal's structure and ground state.", "Without a U, r²SCAN can turn an insulating oxide or halide with moments into a metal.", "The magnetic orders were compared without spin–orbit coupling, which is strong on Ir, and can change which is lowest.", "r²SCAN can give a metal moments that are too large, or that the real one lacks, and can choose the wrong order."], "caution": "Some of these results are doubtful; see the notes after them.", "values": {"mean_surface_energy_J_per_m2": 0.76, "work_function_eV": [7.88, 4.79], "mean_tensile_surface_stress_averaged_over_directions_N_per_m": -2.1, "outer_atoms_move_out_from_slab_middle_A": [{"O": -0.02}, {"Ni": -0.58}], "moment_within_spheres_of_topmost_atoms_μB": [{"Ir": 0.88, "Ni": 1.36}, {"Ir": 0.62, "Ni": 1.39}], "their_moment_within_spheres_in_the_crystal_μB": [{"Ir": 0.9, "Ni": 1.49}, {"Ir": 0.9, "Ni": 1.49}]}, "structure": {"cell": {"a": 5.076, "c": 8.552}, "sites": [["Ni", "2b", 0, 0, 0], ["Pt", "2c", "1/3", "2/3", 0.25], ["Ir", "2d", "2/3", "1/3", 0.25], ["O", "12i", 0.0077, 0.3507, 0.6261]], "relaxed_in": "r²SCAN", "starting_structure": "a calculated one from the Alexandria database", "slab": {"atoms": 36, "thickness_A": 17.1, "surface_cell": {"a": 5.08, "b": 5.08, "gamma": 120.0}}}, "ground_state": {"method": "r²SCAN", "program": "dft", "energy_above_hull_meV_per_atom": 121, "magnetic_order": "ferrimagnetic", "kind_of_order_is_decided_in_this_method": false}, "notes_on_the_results": {"notes": ["In r²SCAN+U (U = 2.4 eV on Ni) the crystal is a metal. Here it's relaxed and cut without the U, which our slabs keep only for closed shells, or for magnets with a clear gap. The slab's d or f electrons may still have settled in other orbitals than the crystal's, which isn't checked directly.", "Another cut of this face gives 0.66 J/m².", "The remaining notes are on the crystal's structure and ground state.", "The magnetic order is undecided, since the lowest states are too close to rank with confidence.", "The Ni and Ir ions lie on a symmetry axis and, by a rough count from the net moment, may have their d level partly filled, and no run started from a Jahn–Teller distortion that alternates from ion to ion. So r²SCAN could have missed a gap that needs such a distortion, or an order of the orbitals or charges.", "Spin–orbit coupling takes the ground state's density of states at the Fermi level from 0.19 to 0.33 per eV per atom."]}, "run_times": {"this_property": ["The learned potential PET-OMat, first guess at the structure, which DFT may not use (18 atoms): 10 s on 4 vCPUs (AMD EPYC).", "The learned potential PET-OMat, screening and relaxations of candidate slabs, 4 runs: from 1.9 min (at most 96 atoms, 1 face) to 6.8 min (at most 96 atoms, 11 faces) on 16 vCPUs (AMD EPYC), summing to 16 min.", "r²SCAN relaxation in a fixed cell, 5 runs (spin-polarised, cell with vacuum): from 2.3 min (36 atoms, 64 k-points, 6 steps) to 5.7 min (72 atoms, 24 k-points, 8 steps) on 16 vCPUs, summing to 17 min.", "r²SCAN single point, 9 runs (spin-polarised): from 40 s (18 atoms, 968 k-points) to 11 min (72 atoms, 55 k-points, cell with vacuum) on 16 vCPUs, summing to 33 min.", "Together these used 18 vCPU-hours.", "These runs were for 5 cuts of its faces together."]}}